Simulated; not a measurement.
{"material": "perovskite SrTiO₃ with 2 Zr for Ti in 8 formula units, with its cations in a quasi-random order, stress-free", "wanted": "its permittivity, soft modes and gap, as a capacitor's dielectric", "series": ["perovskite SrTiO₃ with n times 1 Zr for Ti, with its cations in a quasi-random order, stress-free: the share changes", "perovskite SrTiO₃ with 2 M for Ti in 8 formula units, with its cations in a quasi-random order, stress-free: M changes", "perovskite ATiO₃ with 2 Zr for Ti in 8 formula units, with its cations in a quasi-random order, stress-free: A changes"], "method": "Plane-wave PAW DFT in VASP 6.6.1 (a patched build, r10 and r13), at 0 K and without spin, in a neutral periodic cell, Sr₈Ti₆Zr₂O₂₄. It has a cutoff of 600 eV, mostly the GW potentials, a correction for Pulay stress, and 8 k-points, moved a quarter of a step off Γ. Its cations' order is the one in that cell whose pair correlations are nearest to a random alloy's. The learned potential PET-MAD searched for distortions from 34 shaken starts, and PBEsol relaxed its lowest 3 minima and went on from the lowest. As the cell repeats, its added Zr atoms form endless rows of sites under 4 Å apart. Each functional relaxed the atoms and the lattice itself, and went on downhill wherever a vibration at Γ was unstable, alone or with a strain, whose stiffness was taken from the learned potential. So only distortions with this cell's period were tried. Force constants are by central differences: along all 117 directions in PBEsol, and along the soft and polar ones (21 in r²SCAN+rVV10 and 22 in the LDA) in the others, with PBEsol's between the rest. Optical permittivities and Born charges are by perturbation theory, which VASP doesn't have for meta-GGAs. So each permittivity that is labelled r²SCAN+rVV10 has that functional's structure and forces, but PBEsol's optical part and Born charges on that structure. For fields of 1 MV/cm, the atoms are relaxed at fixed strain under the field's forces on their zero-field Born charges, with the symmetry that the field leaves. Gaps are on a finer mesh through Γ. A hybrid's is for the r²SCAN+rVV10 structure, as PBEsol's gap there plus the hybrid's change from it on a coarse mesh. The dielectric-dependent hybrid is PBE0 with its share of exact exchange set to 1 over PBEsol's mean optical permittivity there. In the LDA the force constants and the relaxations in a field have a real-space grid twice as fine as the structure's, since the force on Zr is sensitive to it.", "definitions": "Permittivities are relative and at fixed strain, for one domain with classical ions at 0 K, and have no part from moving walls, hopping defects or carriers. a, b and c are the conventional axes of the ideal perovskite structure, as this cell deforms them. Where it shears them, values along a, b and c are along the three perpendicular directions that lie nearest to them. A mean is a third of the trace. A numerical range is for every force constant being 0.1 eV/Å² stiffer or softer, and a permittivity is given as over a value where a direction that carries a dipole is too flat to resolve. The permittivity between two fields is the change in electric displacement over the change in field, each applied to the relaxed cell. An axis's soft mode is the lowest transverse vibration that gives at least a tenth of the ions' permittivity along it, or else the one that gives most. Where several give about a tenth, a slight change in the forces can change which that is. A negative frequency is an imaginary one. A polar distortion is one that allows a polarisation which the ions on their ideal sites wouldn't, and may be only a dopant's off-centring. Shifts are from the nearest ideal sites, less the anions' mean shift. Their polarisation has no part from the electrons, and includes that of the atoms that move around a dopant or vacancy, which isn't ferroelectricity. Space groups hold within 0.012 Å, and coordinations are Hoppe's effective ones. A cell's framework is the bonds of the cations on Ti's sites, up to 1.3 times each one's mean length. The cell counts as its phase while it keeps most of the ideal framework's bonds, gains few others, and keeps roughly its shape, so it may be tilted, distorted, or rebuilt around a dopant.", "known_errors": ["Against measurements, where the first method is judged by marks that were set beforehand. In these checks alone, a cell with any polar distortion counts as having a 1/ε of 0, since none of the measured crystals is ferroelectric.", "1/ε of titanates and KTaO₃ at room temperature, in r²SCAN+rVV10, PBEsol and the LDA: 5 values are off by a mean 46%, 61% and 32%, or with signs −43%, −61% and −12% (mark 20%). That misses. Scored again afterwards, with each polar cell's own permittivity: 5 values are off by a mean 36%, 42% and 32%, or with signs −33%, −41% and −12%.", "1/ε of rutile, titanates and BaZrO₃ under 50 K, in r²SCAN+rVV10, PBEsol and the LDA: 6 values are off by a mean 32%, 49% and 31%, or with signs −27%, −49% and −2.7% (mark 20%). That misses.", "1/ε between undoped oxides or their axes, in r²SCAN+rVV10, PBEsol and the LDA: 20 changes are off by 23%, 24% and 26% of their mean size (mark 50%); the sign is right in 20, 20 and 20 of 20 (mark 80%). That passes. Scored again afterwards, with each polar cell's own permittivity: 20 changes are off by 24%, 26% and 26% of their mean size; the sign is right in 20, 19 and 20 of 20.", "1/ε with doping or alloying, in rutile, perovskites and MgO, where Al in rutile has only a sign, in r²SCAN+rVV10, PBEsol and the LDA: 7 changes are off by 132%, 122% and 136% of their mean size (mark 50%); the sign is right in 8, 5 and 7 of 10 (mark 80%). That misses. Scored again afterwards, with each polar cell's own permittivity: 7 changes are off by 62%, 72% and 63% of their mean size; the sign is right in 8, 6 and 7 of 10.", "Whether a crystal, alloy or strained film is ferroelectric when cold, in r²SCAN+rVV10, PBEsol and the LDA: it's right in 17, 15 and 17 of 19 (mark 80%). That passes.", "SrTiO₃'s permittivity between ±1 MV/cm at room temperature, from a fit that is probably extrapolated, and which of two directions in rutile a field lowers more, in r²SCAN+rVV10, PBEsol and the LDA: 1 value is off by 39%, 54% and 17%, or with signs 39%, 54% and 17% (mark 30%); the sign is right in 1, 1 and 1 of 1 (mark 100%). That misses.", "Undoped oxides' soft modes at room temperature, in r²SCAN+rVV10, PBEsol and the LDA: 11 values are off by a mean 17%, 27% and 15%, or with signs −14%, −27% and −9% (mark 15%). That misses.", "Undoped oxides' lattice constants at room temperature, in r²SCAN+rVV10, PBEsol and the LDA: 12 values are off by a mean 0.2%, 0.3% and 1.2%, or with signs −0.2%, −0.3% and −1.2% (mark 0.5%). That passes.", "Undoped oxides' optical permittivity, which for the first method is PBEsol's on its structure, in r²SCAN+rVV10, PBEsol and the LDA: 7 values are off by a mean 15%, 16% and 15%, or with signs 15%, 16% and 15% (mark 10%). That misses.", "Undoped oxides' gaps, mostly optical ones, in HSE06, the dielectric-dependent hybrid, r²SCAN+rVV10, PBEsol and the LDA: 18 values are off by a mean 8%, 6%, 29%, 42% and 40%, or with signs −2.6%, 3.0%, −29%, −42% and −40% (mark 10%); 11 changes are off by 38%, 20%, 38%, 48% and 43% of their mean size (mark 50%); the sign is right in 10, 11, 10, 9 and 10 of 11 (mark 80%). That passes.", "Undoped SrTiO₃ is slightly ferroelectric here in r²SCAN+rVV10 and PBEsol, but not in the LDA, so a change that undoes this can raise its permittivity. The real crystal isn't polar even when cold, because of its ions' quantum motion, which is left out here.", "A ferroelectric cell's permittivity is that of one frozen domain. So a dopant or strain that makes it more polar can lower it here, and yet raise it at room temperature, by bringing the Curie point nearer. No such permittivity has a check against measurements.", "A finer k-mesh moved a soft mode's force constant by up to 0.1 eV/Å² in rutile, anatase and SrTiO₃, which is about 3% of a permittivity of 100, and 30% of one of 1,000. Equivalent axes can differ by as much. Four cases were repeated whole on finer meshes, which moved their gaps by under 1%.", "In the first 63 repeats in Quantum ESPRESSO, with other potentials, PBEsol's 1/ε differed by a median 3%. Soft crystals differed more: KTaO₃'s permittivity was about 330 here and 2,500 there, and BaO's 109 and 75.", "A doped cell is one arrangement, and not an average over them. So the arrangement, and the cell's shape, can decide the sign of a change, and of a trend with the share.", "The learned potential slightly favours polar forms. Of the first 135 cells that were searched again from another seed, two ended lower, by 1 and 4 meV per formula unit. "], "doubts": ["Some of these results are doubtful; see the notes after them."], "static_permittivity_along_a_b_c": {"r²SCAN+rVV10": [200, 200, 50.1], "PBEsol": [149, 149, 49.4], "LDA": ["over 590", "over 590", 59.1]}, "mean_static_permittivity": {"r²SCAN+rVV10": 150, "PBEsol": 116, "LDA": "over 410"}, "principal_static_permittivities": {"r²SCAN+rVV10": [48.2, 158, 244], "PBEsol": [49.0, 111, 188], "LDA": [59.1, 230, "over 970"]}, "optical_permittivity_along_a_b_c": {"PBEsol on the r²SCAN+rVV10 structure": [5.67, 5.67, 5.37], "PBEsol": [5.64, 5.64, 5.35], "LDA": [5.77, 5.77, 5.51]}, "along b (the most polarisable axis in PBEsol)": {"static_permittivity's_numerical_range": {"r²SCAN+rVV10": [173, 263], "PBEsol": [128, 249], "LDA": [590, "no upper bound"]}, "permittivity_between_fields_of_±1_MV_per_cm": {"r²SCAN+rVV10": 166, "PBEsol": 189, "LDA": 166}, "polarisation_gained_in_each_field_uC_per_cm2": {"r²SCAN+rVV10": [8.53, 20.63], "PBEsol": [7.98, 25.24], "LDA": [14.57, 14.57]}, "energy_stored_in_each_field_J_per_cm3": {"r²SCAN+rVV10": [3.56, 3.57], "PBEsol": [3.49, 3.55], "LDA": [4.31, 4.31]}}, "soft_mode_along_a_b_c_per_cm": {"r²SCAN+rVV10": [50, 50, 137], "PBEsol": [43, 43, 132], "LDA": [7, 7, 129]}, "its_share_of_the_ions'_permittivity": {"r²SCAN+rVV10": [0.23, 0.23, 0.14], "PBEsol": [0.25, 0.25, 0.17], "LDA": [0.98, 0.98, 0.19]}, "the_cell's_lowest_and_highest_optical_vibration_per_cm": {"PBEsol": [43, 821]}, "gap_eV": {"r²SCAN+rVV10": 2.66, "PBEsol": 2.33, "LDA": 2.17, "HSE06": 3.8, "dielectric-dependent hybrid": 3.89}, "dielectric-dependent_hybrid's_share_of_exact_exchange": 0.179, "space_group": {"r²SCAN+rVV10": "Cc, with a polar distortion", "PBEsol": "Cc, with a polar distortion", "LDA": "Cmc2_1, with a polar distortion"}, "a_b_c_A": {"r²SCAN+rVV10": [3.95, 3.95, 3.965], "PBEsol": [3.943, 3.943, 3.96], "LDA": [3.908, 3.908, 3.909]}, "angles_deg": {"r²SCAN+rVV10": [90.0, 90.0, 89.8], "PBEsol": [90.0, 90.0, 89.8], "LDA": [90.0, 90.0, 89.7]}, "volume_per_formula_unit_A3": {"r²SCAN+rVV10": 61.88, "PBEsol": 61.56, "LDA": 59.71}, "mean_polar_shift_of_Ti_along_a_b_c_A": {"r²SCAN+rVV10": [-0.032, 0.032, 0.124], "PBEsol": [-0.045, 0.045, 0.129], "LDA": [0.0, 0.0, 0.103]}, "polarisation_of_the_ions'_shifts_by_formal_charges_uC_per_cm2": {"r²SCAN+rVV10": 15.2, "PBEsol": 17.3, "LDA": 12.0}, "mean_angle_at_the_anions_that_join_octahedra_deg": {"r²SCAN+rVV10": 166.0, "PBEsol": 164.9, "LDA": 165.4}, "what_explains_them_in_r²SCAN+rVV10": {"by_element": {"Sr": {"mean_bond_A": 2.717, "shortest_bond_A": 2.464, "coordination": 10.2, "largest_shift_A": 0.18, "mean_PBEsol_born_charge_along_a_b_c_e": [2.55, 2.55, 2.52]}, "Zr": {"mean_bond_A": 2.065, "shortest_bond_A": 2.026, "coordination": 6.0, "largest_shift_A": 0.03, "mean_PBEsol_born_charge_along_a_b_c_e": [6.58, 6.58, 6.06]}, "Ti": {"mean_bond_A": 1.949, "shortest_bond_A": 1.843, "coordination": 5.6, "largest_shift_A": 0.15, "mean_PBEsol_born_charge_along_a_b_c_e": [6.63, 6.63, 6.07]}, "O": {"largest_shift_A": 0.48, "mean_PBEsol_born_charge_along_a_b_c_e": [-3.06, -3.06, -2.86]}}, "framework's_bonds": {"ideal": 48, "lost": 0, "new": 0}, "valence_edge": {"over_the_mean_potential_at_the_oxygen_cores_eV": 122.03, "elements'_shares": {"O": 0.98}}, "conduction_edge": {"over_the_mean_potential_at_the_oxygen_cores_eV": 124.7, "elements'_shares": {"Ti": 0.9, "O": 0.07}}}, "changes": {"from": "perovskite SrTiO₃, stress-free", "1000 over the mean static permittivity": {"r²SCAN+rVV10": 5.2, "PBEsol": 5.5, "LDA": -0.9, "methods_agree_on_the_sign": "no", "note": "In the LDA this change is only an estimate, since a direction in this cell is too flat to resolve. With a force constant of 0.02 eV/Å² there, 1000 over that cell's permittivity is 0.6, but it could be from 0 to 2.4."}, "the permittivity between fields of ±1 MV/cm along the most polarisable axis": {"r²SCAN+rVV10": -73.0, "PBEsol": -78.0, "LDA": -29.0, "methods_agree_on_the_sign": "yes"}, "the gap, in eV": {"r²SCAN+rVV10": 0.28, "PBEsol": 0.21, "LDA": 0.19, "HSE06": 0.31, "dielectric-dependent hybrid": 0.47, "methods_agree_on_the_sign": "yes"}}, "r²SCAN+rVV10_structure": {"cell_A": [[7.9, 0.012, -0.002], [0.012, 7.9, 0.002], [-0.002, 0.002, 7.931]], "fractional_positions": {"Sr": "0.9863 0.9886 0.0084; 0.9892 0.9924 0.5028; 0.9934 0.5098 0.0043; 0.9902 0.5066 0.5043; 0.5055 0.9957 0.0052; 0.5043 0.9945 0.5052; 0.5076 0.5108 0.0028; 0.5114 0.5137 0.5084", "Zr": "0.2506 0.2510 0.2484; 0.2490 0.2494 0.7484", "Ti": "0.2456 0.7473 0.2635; 0.2456 0.7533 0.7631; 0.7467 0.2544 0.2631; 0.7527 0.2544 0.7635; 0.7453 0.7532 0.2571; 0.7468 0.7547 0.7571", "O": "0.2097 0.2051 0.9970; 0.9908 0.2478 0.2850; 0.2562 0.9893 0.2848; 0.2949 0.2903 0.4970; 0.9906 0.2515 0.7029; 0.2499 0.9892 0.7025; 0.2563 0.7881 0.9927; 0.0000 0.7507 0.2421; 0.2485 0.5094 0.2029; 0.2443 0.7103 0.4930; 0.0000 0.7479 0.7542; 0.2522 0.5092 0.7850; 0.7897 0.2557 0.9930; 0.5108 0.2501 0.2025; 0.7483 0.9962 0.2418; 0.7119 0.2437 0.4927; 0.5107 0.2438 0.7848; 0.7544 0.9966 0.7540; 0.7452 0.7433 0.9973; 0.5034 0.7456 0.2540; 0.7521 0.5000 0.2542; 0.7567 0.7548 0.4973; 0.5038 0.7517 0.7418; 0.7493 0.5000 0.7421"}}, "notes_on_the_results": {"doubts": ["In r²SCAN+rVV10, PBEsol and the LDA a vibration that carries a dipole is so soft that the static permittivity along b (the most polarisable axis in PBEsol) is uncertain by more than 20%.", "The functionals differ more than twofold on the static permittivity along b (the most polarisable axis in PBEsol).", "In r²SCAN+rVV10 and PBEsol a field of 1 MV/cm seems to switch the cell to another polarisation or form, which may even lie slightly lower, so the permittivity between the fields includes that jump, and may not be reversible.", "In r²SCAN+rVV10, PBEsol and the LDA the cell is polar, so its permittivity may be a frozen ferroelectric's, and far from that at room temperature.", "In the LDA a vibration is so flat that the space group, and the directions of any tilts or polarisation, aren't settled."]}, "run_times": ["a search with the learned potential PET-MAD, 3 runs (20 to 40 atoms): 70 to 201 s each on 16 vCPUs (AMD EPYC).", "PBEsol relaxation in VASP, 4 runs (40 atoms): 441 to 541 s each on 32 vCPUs (AMD EPYC).", "PBEsol forces on displaced atoms in VASP, 7 runs (40 atoms): 1,777 to 3,786 s each on 32 vCPUs (AMD EPYC).", "r²SCAN+rVV10 relaxation in VASP (40 atoms): 1,364 s on 32 vCPUs (Intel Xeon).", "PBEsol permittivity and Born charges by perturbation theory in VASP, 2 runs (40 atoms): 1,839 to 2,588 s each on 32 vCPUs (AMD EPYC, Intel Xeon).", "r²SCAN+rVV10 forces on displaced atoms in VASP, 7 runs (40 atoms): 662 to 2,217 s each on 32 vCPUs (AMD EPYC, Intel Xeon).", "LDA relaxation in VASP (40 atoms): 1,330 s on 32 vCPUs (AMD EPYC).", "LDA forces on displaced atoms in VASP, 5 runs (40 atoms): 222 to 2,156 s each on 32 vCPUs (AMD EPYC, Intel Xeon).", "r²SCAN+rVV10 relaxation under constant forces in VASP, 6 runs (40 atoms): 909 to 1,668 s each on 32 vCPUs (AMD EPYC, Intel Xeon).", "r²SCAN+rVV10 levels on a fine mesh in VASP (40 atoms): 986 s on 32 vCPUs (AMD EPYC).", "PBEsol relaxation under constant forces in VASP, 2 runs (40 atoms): 756 to 998 s each on 32 vCPUs (AMD EPYC).", "PBEsol levels on a fine mesh in VASP, 2 runs (40 atoms): 659 to 751 s each on 32 vCPUs (AMD EPYC).", "LDA permittivity and Born charges by perturbation theory in VASP (40 atoms): 1,346 s on 32 vCPUs (AMD EPYC).", "LDA relaxation under constant forces in VASP, 2 runs (40 atoms): 625 to 1,233 s each on 32 vCPUs (AMD EPYC).", "LDA levels on a fine mesh in VASP (40 atoms): 722 s on 32 vCPUs (AMD EPYC).", "HSE06 single point in VASP, 3 runs (20 to 40 atoms): 371 to 1,034 s each on 32 vCPUs (AMD EPYC).", "dielectric-dependent hybrid single point in VASP (40 atoms): 1,147 s on 32 vCPUs (AMD EPYC).", "PBEsol relaxation in VASP, 4 runs (20 atoms): 110 to 316 s each on 16 vCPUs (AMD EPYC).", "PBEsol forces on displaced atoms in VASP, 4 runs (20 atoms): 511 to 1,289 s each on 16 vCPUs (AMD EPYC, Intel Xeon).", "r²SCAN+rVV10 relaxation in VASP, 3 runs (20 atoms): 293 to 1,237 s each on 16 vCPUs (AMD EPYC).", "PBEsol permittivity and Born charges by perturbation theory in VASP, 2 runs (20 atoms): 721 to 1,308 s each on 16 vCPUs (AMD EPYC).", "r²SCAN+rVV10 forces on displaced atoms in VASP, 5 runs (20 atoms): 593 to 840 s each on 16 vCPUs (AMD EPYC, Intel Xeon).", "LDA relaxation in VASP, 2 runs (20 atoms): 265 to 856 s each on 16 vCPUs (AMD EPYC).", "LDA forces on displaced atoms in VASP, 4 runs (20 atoms): 135 to 689 s each on 16 vCPUs (AMD EPYC).", "PBEsol levels on a fine mesh in VASP, 2 runs (20 atoms): 176 to 223 s each on 16 vCPUs (AMD EPYC)."]}